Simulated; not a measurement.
{"formula": "NiRhAs", "space_group": "P4/nmm", "property": "Seebeck coefficient against doping and temperature", "of": {"carriers": "electrons"}, "method": {"name": "Boltzmann equation at a constant relaxation time, on r²SCAN's bands with spin–orbit coupling", "program": "The DFT code and BoltzTraP2 26.3.1", "known_error": "In our tests on six undoped semimetals at 300 K, it had the wrong sign in four, and missed the measured coefficients by 9 to 177 μV/K. In later tests with the DFT code on ScAs and WSi₂, whose bands overlap by over 1 eV, it had the right signs, and missed their small coefficients by up to 7 μV/K. Our only test on a doped crystal whose bands overlap by over 0.1 eV in r²SCAN was Cu₃SbSe₄, which is really a semiconductor, and there it missed measured coefficients by up to 340 μV/K."}, "notes": ["Each mass is that of one parabolic band with as many electrons and the same conductivity or Seebeck coefficient. Those are of the electrons alone, and count the undoped crystal's own among them.", "The values without an axis are for grains of all orientations side by side.", "While one sign of carrier conducts, the coefficient depends on how the relaxation time changes with energy, and not on its length. The second set of values has scattering in proportion to the density of states, which in doped crystals missed measurements by more, nearly always falling short, and sometimes had the wrong sign. Among undoped semimetals it had the measured sign in CoSi, NbP, NbAs, TaAs and ScAs, but on r²SCAN's bands not in Fe₂VAl.", "Doping only moves the Fermi level in the static crystal's bands, which is crude at 10²¹ per cm³. Phonon drag and polarons are left out, and whether the crystal can be so doped or so heated isn't calculated."], "caution": "Some of these results are doubtful; see the notes after them.", "structure": {"origin_choice": 2, "cell": {"a": 3.586, "c": 6.105}, "sites": [["Ni", "2a", 0.75, 0.25, 0], ["Rh", "2c", 0.25, 0.25, 0.3618], ["As", "2c", 0.25, 0.25, 0.7493]], "relaxed_in": "r²SCAN", "starting_structure": "a measured one from the Crystallography Open Database"}, "values": {"net_doping_per_cm3": [1e+18, 1e+19, 1e+20, 1e+21], "seebeck_coefficient_microvolt_per_K": {"300 K": [-5, -5, -5, -5], "600 K": [-10, -10, -10, -9], "900 K": [-15, -15, -15, -14]}, "seebeck_coefficient_with_scattering_by_density_of_states_microvolt_per_K": {"300 K": [-5, -5, -5, -1], "600 K": [-11, -11, -10, -2], "900 K": [-17, -17, -15, -3]}, "seebeck_coefficient_by_axis_microvolt_per_K": {"a": {"300 K": [-5, -5, -5, -4], "600 K": [-10, -10, -10, -8], "900 K": [-14, -14, -13, -11]}, "c": {"300 K": [-6, -6, -6, -7], "600 K": [-12, -12, -12, -14], "900 K": [-18, -18, -18, -21]}}, "conductivity_over_relaxation_time_1e18_per_ohm_m_s": {"300 K": [220, 220, 220, 230], "600 K": [220, 220, 220, 230], "900 K": [220, 220, 220, 230]}, "conductivity_over_relaxation_time_by_axis_1e18_per_ohm_m_s": {"a": {"300 K": [240, 240, 240, 260], "600 K": [240, 240, 240, 260], "900 K": [240, 240, 240, 250]}, "c": {"300 K": [170, 170, 170, 180], "600 K": [170, 170, 170, 190], "900 K": [170, 170, 170, 190]}}, "undoped_seebeck_coefficient_microvolt_per_K": {"300 K": -5, "600 K": -10, "900 K": -15}, "undoped_seebeck_coefficient_with_scattering_by_density_of_states_microvolt_per_K": {"300 K": -5, "600 K": -12, "900 K": -17}, "undoped_seebeck_coefficient_by_axis_microvolt_per_K": {"a": {"300 K": -5, "600 K": -10, "900 K": -14}, "c": {"300 K": -6, "600 K": -12, "900 K": -18}}, "undoped_conductivity_over_relaxation_time_1e18_per_ohm_m_s": {"300 K": 220, "600 K": 220, "900 K": 220}, "undoped_conductivity_over_relaxation_time_by_axis_1e18_per_ohm_m_s": {"a": {"300 K": 240, "600 K": 240, "900 K": 240}, "c": {"300 K": 170, "600 K": 170, "900 K": 170}}, "undoped_carriers_of_each_sign_per_cm3": {"300 K": 1.5e+21, "600 K": 1.6e+21, "900 K": 1.7e+21}, "fermi_level_above_the_conduction_band_bottom_eV": {"300 K": [0.48, 0.48, 0.49, 0.58], "600 K": [0.48, 0.48, 0.49, 0.57], "900 K": [0.48, 0.48, 0.49, 0.57]}, "conductivity_mass_in_electron_masses": {"300 K": [0.33, 0.33, 0.34, 0.39], "600 K": [0.34, 0.34, 0.35, 0.39], "900 K": [0.37, 0.37, 0.37, 0.41]}, "seebeck_mass_in_electron_masses": {"300 K": [0.74, 0.74, 0.73, 0.72], "600 K": [0.77, 0.77, 0.76, 0.74], "900 K": [0.81, 0.81, 0.8, 0.79]}, "highest_power_factor_over_relaxation_time_1e10_W_per_m_K2_s": {"300 K": 0.58, "600 K": 2.3, "900 K": 4.8}, "doping_at_that_power_factor_per_cm3": {"300 K": 1e+17, "600 K": 1e+17, "900 K": 1e+17}, "seebeck_coefficient_at_that_power_factor_microvolt_per_K": {"300 K": -5, "600 K": -10, "900 K": -15}, "overlap_of_these_bands_eV": 1.45}, "ground_state": {"method": "r²SCAN", "program": "dft", "energy_above_hull_meV_per_atom": 0, "magnetic_order": "none"}, "notes_on_the_results": {"notes": ["The undoped crystal's own electrons and holes change the coefficient by 10 μV/K or more up to 10²¹ per cm³ at 300 K, up to 10²¹ at 600 K and up to 10²¹ at 900 K, and the second set's often at heavier doping and lower temperature too. Those values hang on the overlap, and on giving electrons and holes the same relaxation time. r²SCAN can close a real gap. HSE06 gives these bands no gap.", "The bands have an overlap of 1.45 eV, against an overlap of 1.52 eV without spin–orbit coupling. A narrow gap or an overlap can change much with the method, and these results with it.", "Within 0.3 eV of their bottom, the conduction bands have minima at Γ (one valley).", "BoltzTraP2 interpolated the bands from 831 k-points that symmetry leaves distinct, and misses further points in and around the overlap by about 7 meV.", "If the real crystal has a gap, even HSE06 may leave it too narrow or closed, since the structure was relaxed without one, which can move the bonds that set it.", "The undoped values hang on the overlap, and the coefficient above all on the assumption that electrons and holes have the same relaxation time.", "The highest power factor is sought among the dopings of 10¹⁷ to 10²¹ per cm³ that give the coefficient the carriers' own sign, and leave the Fermi level within 0.5 eV of the overlap. At 300, 600 and 900 K it is still rising at one of those limits. At 300, 600 and 900 K its coefficient is under 100 μV/K in size, so the carriers' own conduction of heat would leave a poor thermoelectric."]}, "run_times": {"this_property": ["r²SCAN+SOC single point with band energies, 4 runs (6 atoms, 640 k-points): from 16 s (bands at 60 k-points) to 28 s (bands at 265 k-points) on 16 vCPUs (AMD EPYC), summing to 90 s.", "BoltzTraP2, band interpolation and Boltzmann transport (6 atoms, 11 bands, 831 irreducible k-points): 53 s on 4 vCPUs (Intel Xeon).", "BoltzTraP2, band interpolation and search for valleys (6 atoms, 11 bands, 831 irreducible k-points): 36 s on 4 vCPUs (Intel Xeon).", "Together these used 30 vCPU-minutes."]}}